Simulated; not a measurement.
{"formula": "Ta4Rh5", "space_group": "I4/mmm", "property": "electric field gradients and quadrupole couplings", "method": {"name": "r²SCAN", "program": "dft", "known_error": "In our tests on 74 crystals, 83 quadrupole couplings of various elements lay typically 10% from the measured ones, and within 25% four times in five, though small ones can be far off."}, "notes": ["The gradients are for atoms at rest. Vzz is the tensor's principal value of largest size. A coupling is the size of eQVzz/h, for the isotope's tabulated quadrupole moment Q (Stone, IAEA, INDC(NDS)-0833, 2021). A site's number counts its element's sites in the structure's order.", "Spin–orbit coupling is left out, which can move the gradients at and beside Ta. In our tests it moved some heavy elements' by next to nothing, and Bi's in Bi₂Se₃ by over half."], "caution": "Some of these results are doubtful; see the notes after them.", "structure": {"cell": {"a": 8.424, "c": 3.928}, "sites": [["Ta", "8i", 0.3132, 0, 0], ["Rh", "2a", 0, 0, 0], ["Rh", "8h", 0.3347, 0.3347, 0]], "relaxed_in": "r²SCAN", "starting_structure": "a calculated one from the Alexandria database"}, "values": {"sites": {"Ta": {"Vzz_1e21_V_per_m2": 3.39, "asymmetry": 0.11, "Vzz_axis": "along c", "isotope": "181Ta", "quadrupole_coupling_size_MHz": 260, "highest_NQR_line_MHz": 55.6}, "Rh1": {"Vzz_1e21_V_per_m2": -4.32, "asymmetry": 0.0}, "Rh2": {"Vzz_1e21_V_per_m2": -2.97, "asymmetry": 0.65}}}, "ground_state": {"method": "r²SCAN", "program": "dft", "energy_above_hull_meV_per_atom": 24, "magnetic_order": "none"}, "notes_on_the_results": {"notes": ["By Löwdin's projections, Ta's d orbitals hold 3.91 electrons, and dxy + dx²−y² − (dxz + dyz)/2 − dz² is +0.02, with z along the axis of Vzz. These counts move charge from anions to cations, so they compare only between sites with like neighbours, and to about 0.03 electron. A positive imbalance makes Vzz more positive, but uneven p orbitals, which aren't counted, often outweigh it.", "At Rh1 and Rh2, a coarser mesh of k-points may change the gradient by up to a quarter, or by 0.04 × 10²¹ V/m² where it is small."]}, "run_times": {"this_property": ["r²SCAN single point with electric field gradients (9 atoms, 3,000 k-points): 14 s on 16 vCPUs (AMD EPYC).", "r²SCAN single point with electric field gradients (9 atoms, 1,440 k-points): 19 s on 4 vCPUs (AMD EPYC).", "r²SCAN single point (9 atoms, 648 k-points): 14 s on 4 vCPUs (AMD EPYC).", "Together these used 5.9 vCPU-minutes."]}}